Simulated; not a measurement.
{"material": "amorphous C₅₄Si₄₆ at 2.598 g/cm³", "nominal_atomic_percent": {"C": 54.0, "Si": 46.0}, "how_its_cells_were_made": "Learned potentials (NEPs) cooled 6 melts of about 100 atoms (starting temperature 3700 to 4100 K) at 8.1 to 36 K/ps, at the stated density. Of several coolings of each, the amorphous one of lowest energy was annealed by the learned potential PET-MAD. The amorphous ones were 6 from the NEP fitted to PBEsol. VASP, in r²SCAN+rVV10 without spin, then relaxed each glass's atoms at 0 K. Springs hindered gas molecules from forming while it was hot. The density is an input. So fast a quench leaves far more dangling bonds than a real film has, and the composition may really crystallise or unmix.", "cell": "Number 4 of 6. One cell's values scatter about the glass's.", "atoms_in_the_cell": {"C": 54, "Si": 46}, "structure": {"method": "A learned potential's quench, last relaxed in r²SCAN+rVV10 by our DFT code.", "cubic_cell_side_angstrom": 10.744, "positions_angstrom": {"C": [[3.98, 1.7, 0.06], [10.7, 0.69, 7.43], [5.25, 4.9, 3.46], [6.77, 3.06, 7.92], [9.12, 1.48, 2.0], [2.46, 6.12, 3.4], [6.65, 3.57, 0.9], [5.65, 9.39, 9.02], [10.72, 2.72, 4.63], [0.2, 10.45, 0.02], [10.58, 4.12, 4.13], [4.13, 8.62, 2.34], [3.99, 10.18, 2.1], [7.9, 5.88, 2.77], [4.75, 9.49, 10.25], [6.77, 0.48, 0.79], [4.5, 9.67, 3.42], [4.94, 7.16, 7.01], [4.33, 4.82, 6.47], [5.1, 4.71, 9.62], [2.79, 3.49, 4.03], [7.84, 3.46, 4.05], [1.58, 1.5, 2.18], [8.36, 5.08, 9.55], [9.78, 7.32, 0.39], [6.86, 8.02, 4.7], [4.77, 10.18, 6.14], [8.65, 1.74, 9.64], [8.24, 0.91, 5.03], [8.2, 8.63, 7.86], [7.52, 10.62, 4.12], [4.12, 6.31, 6.3], [2.02, 2.7, 7.39], [8.68, 8.94, 2.21], [2.16, 5.24, 8.79], [1.39, 5.44, 6.05], [10.57, 6.91, 8.05], [6.23, 1.77, 7.96], [2.29, 8.41, 4.84], [1.82, 10.31, 10.63], [10.18, 3.73, 7.71], [3.34, 4.22, 0.95], [9.05, 6.11, 5.83], [6.64, 7.1, 0.2], [5.22, 2.21, 5.32], [8.15, 9.98, 7.71], [1.06, 2.29, 10.18], [6.19, 6.57, 7.61], [3.35, 7.22, 10.62], [2.56, 8.83, 8.0], [9.87, 9.14, 5.36], [2.86, 1.39, 7.72], [1.83, 0.27, 5.03], [1.02, 9.14, 2.5]], "Si": [[4.89, 7.94, 0.64], [4.98, 0.18, 0.65], [7.12, 0.33, 8.92], [6.86, 4.25, 2.63], [0.81, 9.44, 4.43], [8.9, 5.06, 4.19], [6.81, 7.83, 9.02], [8.43, 8.95, 4.07], [4.89, 3.35, 0.16], [2.48, 2.56, 0.91], [2.93, 8.9, 9.93], [9.26, 10.68, 6.36], [9.51, 7.8, 6.7], [3.36, 9.9, 4.9], [6.41, 6.36, 3.89], [10.42, 5.41, 6.88], [9.59, 6.43, 9.64], [6.95, 2.29, 5.16], [4.72, 1.24, 6.82], [10.34, 8.9, 1.17], [2.45, 7.91, 2.96], [0.03, 1.3, 1.15], [9.13, 2.11, 3.81], [8.53, 3.44, 8.7], [3.52, 4.76, 2.71], [4.51, 8.94, 7.5], [1.68, 1.94, 4.02], [10.31, 0.91, 9.37], [1.66, 7.04, 8.2], [0.27, 2.42, 6.66], [1.72, 10.74, 7.03], [2.18, 10.49, 1.76], [2.62, 1.12, 9.66], [3.41, 5.48, 10.18], [2.63, 4.45, 7.12], [1.01, 3.62, 8.85], [1.5, 4.81, 4.25], [7.24, 6.61, 6.04], [7.79, 1.99, 0.6], [2.61, 6.72, 5.3], [4.46, 3.78, 4.89], [5.95, 9.71, 4.64], [8.2, 7.26, 1.39], [5.66, 4.68, 7.85], [7.89, 10.65, 2.14], [6.78, 5.22, 10.48]]}}, "density": {"method": "It's an input.", "g_per_cm3": 2.6}, "pressure": {"method": "The static pressure at that density, in r²SCAN+rVV10 by our DFT code.", "known_error": "It was within 1.5 GPa of VASP's in 19 films. It depends on the quench, and isn't a prediction of a deposited film's stress.", "gpa": -9.0}, "thermal_conductivity": {"method": "Calculated by the harmonic theory of Allen and Feldman, in r²SCAN+rVV10 without spin, by our plane-wave PAW DFT code. That relaxed the cell's atoms again at its volume, to 0.003 eV/Å, and found its force constants by perturbation theory, at 500 eV and the k-point (¼, ¼, ¼). They were interpolated to 4×4×4 wavevectors. The long-ranged forces of the Born charges are left out in this cell, where the filled and empty levels at that k-point, which may be a defect's, lie within 0.5 eV, and the levels there are smeared by 0.05 eV. A mode's diffusivity sums its couplings to the others by the heat flux, and we gave that sum's delta function a Gaussian's standard deviation of 1.8 meV, which is four spacings of the lower half of the modes. The modes have Bose–Einstein statistics, and the structure is frozen at every temperature. Anharmonicity, the long free paths of sound waves, any electrons' heat and a film's interfaces are left out.", "known_error": "It failed its check, and can read far too low. For 17 films of silicon nitride, silicon and carbon at room temperature, it gave a median 0.7 of the measured value, and 0.4 to 1.0 for eight in ten. It told them apart no better than one constant does. Hydrogenated silicon came out at a third of the measured value, and a bulk diamond-like carbon at under a tenth. Three carbon films read 0.8 to 1.5 at room temperature, and 0.4 to 0.9 at 100 K.", "cautions": ["Some of these results are doubtful; see the notes after them."], "at_300_k_w_per_m_k": 1.21, "along_x_y_and_z_at_300_k_w_per_m_k": [1.29, 1.23, 1.11], "by_temperature_w_per_m_k": {"100 K": 0.48, "150 K": 0.768, "200 K": 0.973, "250 K": 1.11, "300 K": 1.21, "400 K": 1.33, "500 K": 1.39, "600 K": 1.43}, "notes_on_the_results": {"cautions": ["In this cell, halving or doubling the Gaussian changes the value at 100 K by 21%."]}}, "run_times": ["r²SCAN+rVV10 relaxation, perturbation theory and Allen–Feldman sums in our DFT code (100 atoms): 453 s on 16 vCPUs (AMD EPYC)."]}